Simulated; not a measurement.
{"step": "Al(CH3)3* → Al(CH3)2* + CH3*", "covered_by": "Br*, 12 in the cell, or 8.6 a nm²", "face": "Al₃Ti(110)", "about": "Part of a network of reactions for the thermal atomic layer deposition of Al3Ti on itself. The slab was cut from the crystal at rev-vdW-DF2's lattice (a = 3.833, c = 8.610 Å), and is 8.1 Å thick, with its lowest 57% of atoms held and Al outermost. In rev-vdW-DF2 it had the lowest surface energy of 23 endings of 9 low-index faces that aren't polar, each in its smallest cell, at chemical potentials midway between those of the film's equilibria with its two neighbouring solids. In rev-vdW-DF2's tests of this slab with Cl, CO and an adatom, a finer k-mesh than the energies' moved an energy of adsorption by up to 0.03 eV (1.9%), a wider cell (where the site was the same) by 0.007 eV (0.5%), and more held layers by 0.07 eV (4.5%), where the percentages are of those energies' mean size.", "method": "Plane-wave PAW DFT in our DFT code. rev-vdW-DF2 made the structures and vibrations, from starts that learned potentials proposed, and r²SCAN+rVV10, optB88-vdW and RPBE are single points on those structures. optB88-vdW is close kin to rev-vdW-DF2, so their agreement shows little. RPBE has no dispersion, so it binds large fragments too weakly, to the slab and to each other. A star marks what is adsorbed. Energies are electronic, with no zero-point energy unless they say so. PET-MAD ran with D3 dispersion. The slab is Al66Ti18, with its lowest 48 atoms held, in a cell of 1.40 nm² by 27.5 Å, with a dipole correction. Its k-mesh is 2×2 shifted for structures and 3×3 shifted for energies, which are extrapolated from a Gaussian smearing of 0.2 eV. Each energy had a search for lower electronic states. rev-vdW-DF2's also tested for a magnet, and the other methods have spin only where it found one. In a bond or a structure the slab's atoms are marked (s) and the layer's (l), and z is from the slab's highest atom under the layer alone. Atoms count as bonded within 1.22 times the sum of their covalent radii plus 0.1 Å, and hollows of different stacking aren't told apart. Wavenumbers are with the slab held still, so by the reduced mass the stretch of a bond to one of its atoms is too low, by up to about half where that atom is much the lighter. The layer is held still too, so the stretch of a heavy atom's bond to one of its light atoms can be several times too low. The layer's copies are spectators, and whatever the equation names is added to them. Every structure has that same count, which stay whole on the slab but are arranged anew, and its energy is taken against the layer alone, as its own search arranged it, which needn't be the lowest way. What is added can squeeze the spectators into the rest of a small cell, which can cost more than on a wide face at this coverage. Only a metal atom that is added, bare or in a complex, may bond to spectators, and not if one of its ligands is their like. Any other bond to one counts as another species, and so as another step. Whether such a layer would form, or last at a process's temperature, isn't tested here. Each reactant and product is at its lowest found, in a cell of its own with the whole layer. But Al(CH3)3* was sought by landing the free molecule, so a lower form may lie behind a barrier. A path may pass through such a form, and the values still count from the given one.", "the_layer_alone_in_rev-vdW-DF2": {"copies_by_their_bonds": {"Br to 2 Al and 1 Ti": 5, "Br to 1 Al": 4, "Br to 2 Al": 3}, "it_rebuilds_the_face": "It moves atoms of the slab by up to about 1.6 Å."}, "search": "The learned potential PET-MAD began 18 scans and 40 guesses with the bonds half made, tried tops in 64 further arrangements of the spectators, and refined the lowest. DFT tried 1 of its lowest paths, and a lower one may exist. Moves between sites, of the spectators too, are taken to be faster than the step.", "known_errors": ["Against 15 barriers of small molecules on Ru, Rh, Ir and NiAl, derived from measurements (three are those of functionals that match molecular beams, one of them RPBE), the mean absolute error was 0.41 eV (46% of the mean size) in rev-vdW-DF2, 0.50 (55%) in r²SCAN+rVV10, 0.35 (39%) in optB88-vdW and 0.16 (18%) in RPBE. On average rev-vdW-DF2 put the 7 from the gas 0.56 eV (77%) too low, the 5 splittings on the surface 0.29 eV (31%) too low and the 3 recombinations 0.28 eV (22%) too high. In rev-vdW-DF2, 29 differences between them of over 0.2 eV (0.87 on average) were 58% off, and 86% had the right sign. So rev-vdW-DF2 missed our pass mark (0.2 eV and 25%, with differences under 50% off and 85% right in sign). RPBE met it. Trends between faces are barely tested. No measured case had a halogen, a precursor or a large ligand, or was on Mo or a silicide.", "In all 26 whole reactions that were checked against tabulated enthalpies (of metal halides, carbonyls and RuO₄), all four methods put the way from the gaseous precursor to the film too far uphill, by a mean 1.6 to 1.9 eV a molecule (47% to 57% of the mean size). Their spread doesn't show this error, and how it's shared among the steps is unknown.", "That check is of clean faces. Among spectators only two values were checked, water's binding among O on Ru and CO's barrier to burning among O on Rh (with 0.44 of a layer, against the measured 0.5), and the mean absolute error was 0.18 eV (20% of the mean size) in rev-vdW-DF2, 0.33 (37%) in r²SCAN+rVV10, 0.18 (21%) in optB88-vdW and 0.27 (30%) in RPBE. These are too few for a pass.", "A lower arrangement may exist. A fragment that is no step's reactant has seldom had such a start.", "Of 161 random states and tops on covered faces, a search twice as long from another seed found one lower by over 0.1 eV for 29 (18%), by 1.12 eV at most, and only a higher one for 25. It found one for 1 of the 2 that had none.", "In 14 random cases with no spin in the narrower cells, VASP's r²SCAN+rVV10 gave the saddles' heights over their two ends within 0.008 eV of this program's on average (1.0% of their mean size), and 0.04 eV at worst."], "outcome": "The top is a saddle that was converged on DFT's forces, with a negative curvature along its mode. DFT relaxations from its two sides gave the structures before and after it. Those could stop at 0.05 eV/Å, so either may be a shelf and no true minimum.", "top_above_the_reactants_eV": {"covered": {"r²SCAN+rVV10": 0.76, "optB88-vdW": 0.77, "RPBE": 1.17}}, "top_above_the_free_molecule_eV": {"covered": {"r²SCAN+rVV10": 0.24, "optB88-vdW": 0.15, "RPBE": 1.35, "signs": "agree"}}, "top_above_the_products_eV": {"covered": {"r²SCAN+rVV10": 1.39, "optB88-vdW": 1.78, "RPBE": 1.66}}, "reaction_energy_eV": {"covered": {"r²SCAN+rVV10": -0.63, "optB88-vdW": -1.01, "RPBE": -0.49, "signs": "agree"}}, "rates": {"about": "By transition-state theory, at kT/h over the highest in free energy of the top and the two sides, with no tunnelling, diffusion or count of equivalent paths. Where two fragments meet, a constant is per site, and is to be multiplied by both coverages. The adsorbate's atoms vibrate harmonically on a rigid slab, with imaginary modes and those under 50 cm⁻¹ raised to that, which understates the entropy of what is loosely bound. They leave out the layer's own vibrations and the entropy of its arrangements.", "°C": [200, 300, 400], "forward": {"rev-vdW-DF2_zero_point_change_to_the_top_eV": 0.05, "rev-vdW-DF2_prefactor_over_the_top_at_300_°C_per_s": "3.0e+10", "log10_rate_constant_per_s": {"rev-vdW-DF2": [2.5, 3.8, 4.8], "r²SCAN+rVV10": [1.9, 3.4, 4.4], "optB88-vdW": [1.8, 3.2, 4.3], "RPBE": [-2.5, -0.3, 1.3], "range": [5.0, 4.1, 3.5], "range_without_RPBE": [0.7, 0.6, 0.5]}}, "backward": {"rev-vdW-DF2_zero_point_change_to_the_top_eV": 0.03, "rev-vdW-DF2_prefactor_over_the_top_at_300_°C_per_s": "2.9e+11", "log10_rate_constant_per_s": {"rev-vdW-DF2": [-5.8, -2.8, -0.7], "r²SCAN+rVV10": [-3.6, -1.0, 0.8], "optB88-vdW": [-7.8, -4.5, -2.1], "RPBE": [-6.5, -3.4, -1.2], "range": [4.2, 3.5, 2.9], "range_without_RPBE": [4.2, 3.5, 2.9]}}, "from_the_gas": {"about": "Of an ideal gas that is trapped at every collision, and then either leaves or takes this step, on 15 sites a nm². It assumes a free way to where the path begins, which may be a ready hole in the layer, so the real chance may be orders of magnitude lower.", "collisions_per_site_and_s_at_10_Pa": [9500.0, 8600.0, 8000.0], "log10_chance_per_collision_if_the_way_in_is_free": {"rev-vdW-DF2": [-9.5, -8.8, -8.3], "r²SCAN+rVV10": [-9.6, -9.0, -8.5], "optB88-vdW": [-8.6, -8.1, -7.7], "RPBE": [-21.4, -18.6, -16.7], "range": [12.8, 10.5, 9.0], "range_without_RPBE": [1.0, 0.9, 0.8]}}}, "in_rev-vdW-DF2": {"apart": {"Al(CH3)3*": "it lies clear of the slab; Al to a spectator's Br", "Al(CH3)2*": "it lies clear of the slab; Al to a spectator's Br (×2)", "CH3*": "C to 1 Al"}, "along_the_path": {"before": {"eV_against_the_top_on_the_structures_mesh": -0.2, "parting_Al1–C6_Å": 2.39, "bonded": "C to 1 Al; Al to a spectator's Br"}, "top": {"eV_against_the_top_on_the_structures_mesh": 0.0, "parting_Al1–C6_Å": 3.14, "bonded": "C to 1 Al; Al to a spectator's Br"}, "after": {"eV_against_the_top_on_the_structures_mesh": -0.38, "parting_Al1–C6_Å": 3.79, "bonded": "C to 1 Al; Al to a spectator's Br (×2)"}}, "at_the_top": {"bonds_to_the_slab_Å": {"C6–Al(s)": [1.99]}, "own_bonds_Å": {"Al1–C2": 1.95, "Al1–C10": 1.95}, "bader_charge_e": 0.09, "bader_charges_e": {"Al1": 2.2, "C2": -0.73, "C6": -0.69, "C10": -0.74}, "work_function_eV": {"the_layer_alone": 5.17, "with_it": 4.8}, "wavenumbers_cm-1": "41i 68 85 115 124 136 137 157 169 210 246 270 482 568 601 608 678 690 707 721 728 1131 1183 1188 1383 1390 1394 1395 1399 1405 2907 2929 2932 2998 3000 3002 3022 3029 3029", "to_the_nearest_spectators_Å": ["Al1–Br(l) 2.41", "H9–Br(l) 3.18", "C6–Br(l) 3.30"], "structure_Å": "Al1 0.00 0.00 3.50; C2 -0.62 1.57 4.48; H3 -1.16 2.28 3.84; H4 0.21 2.10 4.96; H5 -1.31 1.23 5.28; C6 1.24 2.33 1.80; H7 2.00 1.91 2.48; H8 0.81 3.23 2.27; H9 0.43 1.61 1.62; C10 0.92 -1.54 4.27; H11 1.94 -1.29 4.58; H12 0.37 -1.85 5.17; H13 0.97 -2.40 3.58; Al(s) 2.12 2.75 0.07; Br(l) -1.47 -0.54 1.67; Br(l) -2.24 3.08 0.71; Br(l) 0.85 5.10 0.05"}}, "notes": ["On the clean face's lowest proposed path DFT found no saddle, as it only falls towards the products, so there is no top to compare.", "Al(CH3)3* is bound differently on the clean face (Al to 2 Al and 1 Ti; C to 1 Al (×2)), so the two faces' values are of unlike states.", "In RPBE the reactant lies above the free molecule at this structure, so barriers and rates from that state mean little there."], "doubts": ["The barrier to getting through the layer from the gas has no estimate here, and may be what limits this step.", "Some of these results are doubtful; see the notes after them."], "notes_on_the_results": {"doubts": ["Al(CH3)3*, with the layer, moves an atom of the slab by about 1.67 Å, so it doesn't simply lie on the face as that was cut.", "In rev-vdW-DF2 1 of 3 starts of Al(CH3)3* didn't stay as they were. The lowest of those moved an atom of the surface by 2.7 Å, 0.61 eV below the given state, which may be short-lived.", "On PET-MAD 13 of 112 starts of Al(CH3)3* broke up, so it may split where it reaches the slab, as most of those starts put it in a ready hole in the layer. Its state is only the lowest that stayed whole.", "In rev-vdW-DF2 3 of 5 starts of Al(CH3)3* on the clean face didn't stay as they were. The lowest of those became Al(CH3)* + 2 CH3*, 0.27 eV below the given state, which may be short-lived.", "Al(CH3)2*, with the layer, moves an atom of the slab by about 1.83 Å, so it doesn't simply lie on the face as that was cut.", "CH3*, with the layer, moves an atom of the slab by about 1.76 Å, so it doesn't simply lie on the face as that was cut.", "The top, with the layer, moves an atom of the slab by about 1.87 Å, so it doesn't simply lie on the face as that was cut."]}, "run_times": ["a search for a fragment's layers with the learned potential PET-MAD (102 atoms): 3,345 s on 16 vCPUs (AMD EPYC).", "anneals by molecular dynamics, and relaxations with a learned potential, and not DFT (96 atoms): 150 s on one shared H100.", "relaxations with a learned potential, and not DFT (96 atoms): 1 s on one shared H100.", "rev-vdW-DF2 relaxation of a slab in our DFT code, 5 runs (96 atoms): 72 to 217 s each on 16 vCPUs (AMD EPYC, Intel Xeon).", "rev-vdW-DF2 single point on a slab in our DFT code, with a search for lower electronic states, 6 runs (96 to 109 atoms): 21 to 318 s each on 16 vCPUs (AMD EPYC, Intel Xeon).", "a search for a fragment's poses with the learned potential PET-MAD (97 atoms): 842 s on 16 vCPUs (AMD EPYC).", "a search for a step's saddles with the learned potential PET-MAD, 2 runs (97 to 109 atoms): 776 to 2,917 s each on 16 vCPUs (Intel Xeon).", "a search for a fragment's poses among spectators with the learned potential PET-MAD (109 atoms): 1,292 s on 16 vCPUs (AMD EPYC).", "rev-vdW-DF2 search for a saddle and its ends in our DFT code, with the learned potential PET-MAD choosing the steps (109 atoms): 329 s on 16 vCPUs (AMD EPYC).", "r²SCAN+rVV10 single point on a slab in our DFT code, with a search for lower electronic states, 3 runs (96 to 109 atoms): 140 to 189 s each on 16 vCPUs (AMD EPYC, Intel Xeon).", "optB88-vdW single point on a slab in our DFT code, with a search for lower electronic states, 3 runs (96 to 109 atoms): 33 to 78 s each on 16 vCPUs (AMD EPYC, Intel Xeon).", "RPBE single point on a slab in our DFT code, with a search for lower electronic states, 3 runs (96 to 109 atoms): 28 to 116 s each on 16 vCPUs (AMD EPYC, Intel Xeon).", "rev-vdW-DF2 force constants of an adsorbate by finite differences in our DFT code, 3 runs (109 atoms): 363 to 721 s each on 16 vCPUs (AMD EPYC, Intel Xeon)."]}